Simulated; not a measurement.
{"formula": "C22H32N2O5", "space_group": "P1", "property": "orbital make-up of the electronic states", "method": {"name": "r²SCAN+rVV10, with Löwdin's projections of the states", "program": "our DFT code", "known_error": "In our tests on 61 crystals, our DFT code and VASP agreed within 0.05 eV on a centre and 1 point on a share nine times in ten, but another choice of orbitals often changes a share by 10 to 60% of itself, and typically moves a centre by 0.1 eV, or by 0.3 for an early metal's d and 0.7 for a metal's p."}, "notes": ["Our DFT code projects the states on free atoms' orbitals, made orthogonal by Löwdin's method, and our own script averages over energy, so counts and shares are approximate.", "A shell's centre is the mean energy of the middle 80% of its filled states, over all its element's atoms, and its marks are the means around their 10% and 90% points. Its count includes its share of the bonds, so a formally empty shell has one too.", "Energies are from the valence-band top, and states are counted down to −12 eV. A shell may have gaps between its marks, so its centre is a mean and needn't be a level. Weight in a distant band can pull a mark far out, and the centre too.", "The shares of the highest filled and the lowest empty state are means over any states that are degenerate with them. Those within 0.3 eV can differ, since a flatter band nearby can outweigh that state.", "The rest of the states lies in shells that aren't named, such as most elements' outer s, or in no orbital, as between the atoms.", "The remaining notes are on the crystal's structure and ground state.", "In a crystal of molecules, the gap in r²SCAN+rVV10 was typically 35 to 45% narrower than by G₀W₀ in our tests."], "caution": "Some of these results are doubtful; see the notes after them.", "structure": {"cell": {"a": 4.985, "b": 10.019, "c": 10.757, "alpha": 92.17, "beta": 95.56, "gamma": 102.3}, "sites": [["C", "1a", 0, 0, 0], ["C", "1a", 0.0126, 0.4412, 0.2967], ["C", "1a", 0.04, 0.5845, 0.9263], ["C", "1a", 0.0541, 0.5915, 0.7853], ["C", "1a", 0.0815, 0.7386, 0.7434], ["C", "1a", 0.0798, 0.8218, 0.3619], ["C", "1a", 0.135, 0.6915, 0.364], ["C", "1a", 0.163, 0.3661, 0.9645], ["C", "1a", 0.2146, 0.131, 0.9906], ["C", "1a", 0.3598, 0.1205, 0.8737], ["C", "1a", 0.4078, 0.1632, 0.1115], ["C", "1a", 0.6106, 0.1909, 0.4926], ["C", "1a", 0.6772, 0.0659, 0.5542], ["C", "1a", 0.6809, 0.6081, 0.6221], ["C", "1a", 0.691, 0.7381, 0.2078], ["C", "1a", 0.7452, 0.6079, 0.21], ["C", "1a", 0.7872, 0.5076, 0.7105], ["C", "1a", 0.7879, 0.7465, 0.6938], ["C", "1a", 0.8193, 0.2451, 0.4014], ["C", "1a", 0.8278, 0.3835, 0.6369], ["C", "1a", 0.8574, 0.8453, 0.2841], ["C", "1a", 0.9674, 0.5835, 0.2886], ["H", "1a", 0.1021, 0.9158, 0.0196], ["H", "1a", 0.1744, 0.8154, 0.8189], ["H", "1a", 0.2143, 0.4388, 0.3453], ["H", "1a", 0.2092, 0.9054, 0.4213], ["H", "1a", 0.2097, 0.1081, 0.7907], ["H", "1a", 0.2372, 0.6378, 0.9766], ["H", "1a", 0.213, 0.7551, 0.6671], ["H", "1a", 0.2287, 0.549, 0.7626], ["H", "1a", 0.3094, 0.6732, 0.4242], ["H", "1a", 0.2902, 0.1796, 0.1892], ["H", "1a", 0.4497, 0.0303, 0.8766], ["H", "1a", 0.4084, 0.1636, 0.437], ["H", "1a", 0.4084, 0.3214, 0.5942], ["H", "1a", 0.5028, 0.0765, 0.1308], ["H", "1a", 0.5242, 0.209, 0.8651], ["H", "1a", 0.4569, 0.5794, 0.6005], ["H", "1a", 0.5724, 0.2529, 0.1059], ["H", "1a", 0.5182, 0.0257, 0.6143], ["H", "1a", 0.5166, 0.7562, 0.1474], ["H", "1a", 0.6149, 0.5246, 0.1502], ["H", "1a", 0.6297, 0.473, 0.7734], ["H", "1a", 0.687, -0.0137, 0.4839], ["H", "1a", 0.6651, 0.7553, 0.7717], ["H", "1a", 0.7735, 0.6076, 0.5339], ["H", "1a", 0.7732, 0.4002, 0.9647], ["H", "1a", 0.7801, 0.8329, 0.6358], ["H", "1a", 0.8171, 0.9474, 0.2835], ["H", "1a", 0.8763, 0.0939, 0.6111], ["H", "1a", 0.8645, 0.9738, 0.9126], ["H", "1a", 0.8764, 0.0119, 0.0761], ["H", "1a", 0.879, 0.6337, 0.956], ["H", "1a", 0.9897, 0.3869, 0.2051], ["O", "1a", 0.0449, 0.2345, 0.9779], ["O", "1a", 0.0578, 0.3625, 0.6197], ["O", "1a", 0.4095, 0.4112, 0.9563], ["O", "1a", 0.8, 0.3701, 0.3693], ["O", "1a", 0.9741, 0.181, 0.3593], ["N", "1a", 0.5948, 0.2993, 0.5832], ["N", "1a", 0.9758, 0.4448, 0.9637]], "relaxed_in": "r²SCAN+rVV10", "starting_structure": "a measured one from the Crystallography Open Database"}, "values": {"filled_shells": {"C 2p": {"electrons_per_atom": 2.8, "centre_eV": -4.29, "lower_mark_eV": -8.4, "upper_mark_eV": -1.4}, "H 1s": {"electrons_per_atom": 0.7, "centre_eV": -4.88, "lower_mark_eV": -10.1, "upper_mark_eV": -2.1}, "O 2p": {"electrons_per_atom": 4.5, "centre_eV": -3.22, "lower_mark_eV": -7.4, "upper_mark_eV": -0.4}, "N 2p": {"electrons_per_atom": 3.8, "centre_eV": -4.71, "lower_mark_eV": -9.7, "upper_mark_eV": -0.1}}, "shares_within_0.3_eV_of_the_valence_band_top_percent": {"O 2p": 37, "C 2p": 33, "N 2p": 25, "H 1s": 3, "the rest": 2}, "shares_within_0.3_eV_of_the_conduction_band_bottom_percent": {"C 2p": 88, "O 2p": 2, "H 1s": 2, "the rest": 8}, "shares_of_the_highest_filled_state_percent": {"C 2p": 87, "O 2p": 9, "N 2p": 2, "H 1s": 1, "the rest": 1}, "shares_of_the_lowest_empty_state_percent": {"C 2p": 86, "O 2p": 3, "H 1s": 2, "the rest": 9}}, "ground_state": {"method": "r²SCAN+rVV10", "program": "our DFT code", "energy_above_hull_meV_per_atom": 123, "magnetic_order": "none"}, "notes_on_the_results": {"notes": ["What a shell has below the lowest energy that is counted, as in the 2s bands of N, O and F, is left out, so its count can be short. That limit may run through a band here, so the marks and centres of H 1s may depend on it."]}, "run_times": {"this_property": ["Our DFT code, r²SCAN+rVV10 single point with density of states (61 atoms, 45 k-points, 432-point k-mesh for the density of states): 7.0 min on 16 vCPUs (Intel Xeon)."]}}